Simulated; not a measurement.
{"formula": "ZnInGaO4", "space_group": "R3m", "property": "point defect", "of": {"defect": "Al on Zn's site"}, "method": {"name": "HSE06 supercell at one k-point, with the atoms relaxed from where r²SCAN left them after a search in PBEsol, and corrected for its size, with r²SCAN's changes of energy in a larger supercell of 175 atoms", "program": "VASP 6.6.1, with our DFT code for the band gap and the permittivities, and pydefect 0.10.1 for the correction", "known_error": "Twenty donors' levels were 0.13 eV from measured ones on average, but the eight deeper than 0.1 eV were 0.3 off and the worst 1.2; those tests had no larger supercell and no relaxation in the hybrid."}, "notes": ["Charges from +1 to −1 were calculated, in a supercell of 63 atoms whose images lie 9.9 Å apart. There, at one mean-value k-point, away from Γ, VASP relaxed nine defect structures with PBEsol, and then, with r²SCAN, the best at each charge that the defect held. A relaxation stops, often at its first step in the second functional, once it is predicted to gain under 4 meV more in the first or 8 meV in the second, and that gain is counted. One that runs out of steps may have up to 50 meV left. The size correction (after Kumagai and Oba) uses a static permittivity of 9.4 to 13.0 by axis.", "A DX centre isn't ruled out, since the search has missed that deep state of charge −1 in other such donors. Only the nearest neighbours are listed, so longer bonds may be left out.", "The remaining notes are on the crystal's structure and ground state.", "The gap of an oxide of Zn, Cd, In or tetravalent Sn in r²SCAN is often half the real one."], "caution": "Some of these results are doubtful; see the notes after them.", "values": {"host_band_gap_eV": 3.03, "stable_charges": [1, 0], "further_charges_may_be_stable": true, "transition_levels": [{"charges": "+1/0", "above_valence_band_eV": 3.0, "below_conduction_band_eV": 0.03, "kind": "shallow donor"}]}, "structure": {"cell": {"a": 3.311, "c": 25.764}, "sites": [["Zn", "3a", 0, 0, 0], ["In", "3a", 0, 0, 0.2157], ["Ga", "3a", 0, 0, 0.4316], ["O", "3a", 0, 0, 0.0977], ["O", "3a", 0, 0, 0.3553], ["O", "3a", 0, 0, 0.5074], ["O", "3a", 0, 0, 0.9235]], "relaxed_in": "r²SCAN", "starting_structure": "a calculated one from the Materials Project"}, "ground_state": {"method": "r²SCAN", "program": "our DFT code", "energy_above_hull_meV_per_atom": 22, "magnetic_order": "none"}, "notes_on_the_results": {"notes": ["VASP then relaxed the perfect cell and two of the defect's structures in HSE06, on the same lattice. The perfect cell's atoms moved by up to 0.02 Å, which gained 0.02 eV, and the defect's structures were given the same moves beforehand. The valence-band top is the perfect cell's highest level, moved by r²SCAN's step from its k-point to the true top. The gap of 3.03 eV is HSE06's by our DFT code on r²SCAN's structure, plus the 0.02 eV by which relaxing widened it at the cell's k-point.", "With r²SCAN, VASP also relaxed the states that are stable or nearly so in a larger supercell, of 175 atoms whose images lie 12.8 Å apart, and corrected them likewise. That changed their energies by −0.02 eV at +1. HSE06 wasn't run in that cell, and its energies at those charges are given the same changes.", "As the Fermi level rises through the gap, the defect's charge goes from +1 to 0. (+1/0) is shallow: no deeper state of its electron was found, and a hydrogen-like model with a calculated band mass of 0.23 free-electron masses binds it by roughly 0.029 eV. No negative state was found to be stable in the gap.", "Counting from the valence-band top, the study from r²SCAN's energies, in HSE06's gap of 3.01 eV on r²SCAN's structure, has (+1/0) shallow, about 0.029 eV from the conduction-band bottom by a hydrogen-like model.", "At a charge of +1, it has 4 O at 1.81 to 1.84 Å, where Zn had 4 O at 1.99 Å.", "In HSE06 some of the charge is in a band at a charge of 0, so that state is left out.", "The defect's own relaxation in HSE06 gained 0.01 eV at +1.", "These further numbers aren't settled. A state at a charge of 0 isn't counted, since some of the charge is in a band. If it is counted, then by HSE06's own states, at +1 and 0, (+1/0) lies 0.59 eV inside the conduction band. The energy of so spread an electron depends on the cell. At its one k-point, the perfect crystal's lowest empty level lies 0.98 eV above the conduction-band bottom, and the electron gains up to 0.18 eV by exchange with itself.", "A shallow level's depth isn't the hybrid's own, since the model takes its mass and permittivity from the study in r²SCAN. HSE06 often makes so wide a gap too narrow, by a few tenths of an eV or, in the widest, by over 2 eV, so levels may lie further from one edge or both than is given, and one just inside the true gap may be missed."]}, "run_times": {"this_property": ["Our DFT code, r²SCAN single point (7 atoms, 121 k-points): 4 s on 4 vCPUs (AMD EPYC).", "Our DFT code, HSE06 single point with band energies (7 atoms, 121 k-points, bands at 3 k-points): 31 s on 16 vCPUs (AMD EPYC).", "Our DFT code, r²SCAN single point with band energies (7 atoms, 432 k-points, bands at 4 k-points): 5 s on 4 vCPUs (AMD EPYC).", "Our DFT code, r²SCAN DFPT Γ-point phonons, permittivity and Born charges with their ground state (7 atoms, 256 k-points, 256-point k-mesh for the density and further k-points of its own for the field's response): 15 s on 16 vCPUs (AMD EPYC).", "pydefect, finite-size charge corrections, 10 runs: 1 to 3 s each on 4 vCPUs (AMD EPYC), summing to 21 s.", "Its runs, timed or not, include those on the perfect crystal, and the semilocal search for the defect's structures."]}}